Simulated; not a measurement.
{"film": "amorphous Na₂Si₂O₅", "guest": "Bi", "method": "Plane-wave PAW DFT in our DFT code, at Γ, in fixed periodic cells with one added atom of the guest. Many starts were proposed by a learned potential, and r²SCAN found every structure here, with a cutoff of 330 eV, coarse grids and a held total spin. Energies are single points at those structures, with a free spin and the program's search for lower electronic states, in r²SCAN, r²SCAN+rVV10 and PBEsol at 570 eV, and in HSE06 and DD-PBE0 at 510 eV. (The cutoffs are smooth, and the program's warnings quote their upper ends, 10% higher.) Another method may prefer another site, spin or path than r²SCAN's. DD-PBE0 is PBE0 with 1/ε∞ of exact exchange, here 0.44. A full shell with a wide gap was tested for a magnetic state only in r²SCAN. There is no spin–orbit coupling, and no thermal or zero-point term. A cell's highest filled and lowest empty Kohn–Sham levels are given where they lie at the guest, shifted for its images, which can put them outside the gap.", "cells": "The film is modelled by 6 periodic cells, with no surface, which were chosen from 8 for a low energy, a wide gap and few dangling bonds. First the learned potential PET-MAD-S 1.6 quenched them from the melt at a median rate of about 70 K/ps, with springs to keep hot anions from pairing. r²SCAN, in an earlier build of our DFT code, then aged each by keeping whichever of over 100 local disturbances lowered it, and r²SCAN+rVV10 relaxed it to zero stress. This record uses 2 of them.", "check_against_measurements": "We found no measured energy of solution or charge level to check these against. Ten ions' bonds in silica, two silicate glasses and As₂Se₃ were a mean of 3.7% from those in X-ray absorption, and mostly too long, which missed our mark of 3%. The measured ions have compensating charges nearby, which these lack, and six are in a glass of another composition.", "known_errors": "Cells scatter by a median 0.14 eV, and in 10 trials another seed's first search moved the stablest energy by a mean of 0.15 eV (each about 6% of a typical one), and at worst by 0.65 eV. In cells four times as large, 9 energies at charge +1 moved by a mean of 0.02 eV (about 1%), 16 at +2 by 0.10 eV (2%), and 10 at higher charges by 0.25 eV (5%), and at worst by 0.53 eV. About a tenth of charged sites have a potential that is centred away from the guest, and can be further off. VASP's r²SCAN, at the same structures, differed from 21 energies of solution by a mean of 0.04 eV (1.5%). A search twice as hard found a site over 0.1 eV lower for 16 of 81 charges, and ended that much higher for 3. Real films have rarer and deeper sites, and other defects, than a few small cells do, and their density may differ.", "film_alone": {"atoms_in_a_cell": {"Na": 24, "O": 60, "Si": 24}, "density_g_per_cm3": 2.49, "r²SCAN_permittivity_at_Γ_as_a_median_of_three_cells": {"static": 5.92, "optical": 2.27}, "gap_at_Γ_eV": {"r²SCAN": 4.28, "r²SCAN+rVV10": 4.16, "PBEsol": 3.69, "HSE06": 5.36, "DD-PBE0": 8.0}}, "definitions": "An energy of solution is that of moving one atom from its own crystal (rhombohedral Bi, relaxed in each semilocal method on a dense mesh), or from the vacuum, to the lowest site found in a cell. Any electrons go to or from the middle of that method's gap. A real contact sets another Fermi level, and each eV higher adds the charge × 1 eV, so a negative energy needn't mean that the metal dissolves. A charge is the whole cell's, and needn't be the guest's oxidation state. Its images are corrected by Kumagai and Oba's scheme. Charges from −1 to +3 were tried. A learned potential relaxed over 100 starts in a cell, in its voids and its bonds, and at each charge r²SCAN relaxed the lowest few and some others. In cell 1 r²SCAN also started from low sites found there for Ru and Na. In cell 2 r²SCAN also started from low sites found there for La and Mn. The guest replaces no atom, so a slow reaction with the film could end lower. A charge has values only if r²SCAN leaves no loose electron, hole or spin in the film in at least half of the cells, though the film's own bonds may take up or give a pair of electrons. A level under 0 or over the gap lies in a band. Two of the film's atoms count as bonded up to 0.33 Å over their covalent radii's sum, unless both are Si, Ge, B or P and they share two or more N, O or C neighbours. A bond is listed as broken or made only if their distance also changes by over 0.5 Å, and a metal's contacts with metals, Si or Ge aren't listed.", "stablest_charge_at_mid-gap": {"r²SCAN": "+2", "r²SCAN+rVV10": "+2", "PBEsol": "+2", "HSE06": "+2", "DD-PBE0": "+3"}, "its_mean_energy_of_solution_eV": {"from_its_crystal": {"r²SCAN": 1.66, "r²SCAN+rVV10": 1.35, "PBEsol": 1.66}, "from_the_free_atom": {"r²SCAN": -0.62, "r²SCAN+rVV10": -1.19, "PBEsol": -1.24, "HSE06": -0.91, "DD-PBE0": -1.5}}, "references'_moments_μB": {"the_free_atom": 3.0}, "mean_charge_levels_over_the_valence_edge_eV": {"r²SCAN": {"+3/+2": 1.68, "+2/+1": 2.25, "+1/0": 2.77, "0/−1": 3.37}, "r²SCAN+rVV10": {"+3/+2": 1.67, "+2/+1": 2.26, "+1/0": 2.73, "0/−1": 3.34}, "PBEsol": {"+3/+2": 1.66, "+2/+1": 2.0, "+1/0": 2.7, "0/−1": 3.02}, "HSE06": {"+3/+2": 2.55, "+2/+1": 3.0, "+1/0": 3.71, "0/−1": 4.16}, "DD-PBE0": {"+3/+2": 4.03, "+2/+1": 4.65, "+1/0": 5.29, "0/−1": 5.72}}, "methods_agree_on": {"the_stablest_charge": false, "the_sign_from_its_crystal": true, "the_sign_from_the_free_atom": true}, "by_charge": {"−1": {"mean_from_its_crystal_eV": {"r²SCAN": 3.62, "r²SCAN+rVV10": 3.45, "PBEsol": 3.85}, "mean_from_the_free_atom_eV": {"r²SCAN": 1.34, "r²SCAN+rVV10": 0.91, "PBEsol": 0.95, "HSE06": 1.92, "DD-PBE0": 2.18}, "r²SCAN_lowest_sites": {"cell 1": {"from_its_crystal_eV": 3.46, "charge_correction_in_that_eV": 0.31, "film's_bonds_changed": {"broken": {"Na–O": 23, "Si–O": 1}, "made": {"Na–O": 20, "Si–O": 1}}, "neighbours_Å": "O 2.34, Na 3.09, Na 3.23, Na 3.60", "guest's_Bader_charge_e": -0.72, "cell's_moment_μB": 0, "highest_filled_level": {"over_the_film's_valence_edge_eV": 3.4, "share_on_the_guest": 0.57}, "atoms_within_3.6_Å_of_the_guest_xyz": "O -1.11 -1.83 -0.94; Na -0.96 1.43 -2.56; O 1.55 1.80 2.04; Na -2.63 -1.47 0.91; Na 0.14 -3.15 0.54; Na 2.95 -0.38 -1.25; O 0.71 3.31 0.02; Si -2.07 -1.58 -2.22; O 2.05 -0.65 2.67; O -2.90 -0.16 -1.92; Si 2.75 0.72 2.03; Na 0.66 -1.95 -2.87; Na -2.48 2.45 0.86"}, "cell 2": {"from_its_crystal_eV": 3.79, "charge_correction_in_that_eV": 0.32, "film's_bonds_changed": {"broken": {"Na–O": 7}, "made": {"Na–O": 4}}, "neighbours_Å": "O 2.38, Na 2.90, Na 2.93, Na 3.09, Na 3.58", "guest's_Bader_charge_e": -0.68, "cell's_moment_μB": 0, "highest_filled_level": {"over_the_film's_valence_edge_eV": 3.56, "share_on_the_guest": 0.58}, "atoms_within_3.6_Å_of_the_guest_xyz": "O 0.14 -0.42 2.34; O 0.41 0.75 -2.60; Na 0.65 -1.67 -2.27; Na 1.16 2.37 1.28; Na 2.63 0.74 -1.46; O -1.84 -2.12 1.71; Si -0.45 2.08 -2.57; Si -1.01 -1.34 2.90; O -0.10 3.14 -1.33; Na -3.15 1.66 -0.41"}}}, "0": {"mean_from_its_crystal_eV": {"r²SCAN": 2.4, "r²SCAN+rVV10": 2.19, "PBEsol": 2.67}, "mean_from_the_free_atom_eV": {"r²SCAN": 0.12, "r²SCAN+rVV10": -0.35, "PBEsol": -0.23, "HSE06": 0.44, "DD-PBE0": 0.47}, "r²SCAN_lowest_sites": {"cell 1": {"from_its_crystal_eV": 2.49, "film's_bonds_changed": {"broken": {"Na–O": 22, "Si–O": 1}, "made": {"Na–O": 21, "Si–O": 1}}, "neighbours_Å": "O 2.35, O 2.65, Na 3.27, Na 3.30", "guest's_Bader_charge_e": -0.0, "cell's_moment_μB": 1.0, "guest's_Hirshfeld_moment_μB": 0.71, "highest_filled_level": {"over_the_film's_valence_edge_eV": 2.64, "share_on_the_guest": 0.6}, "lowest_empty_level": {"over_the_film's_valence_edge_eV": 3.56, "share_on_the_guest": 0.61}, "atoms_within_3.6_Å_of_the_guest_xyz": "O -1.75 -1.43 -0.65; O 2.27 1.08 0.84; Na -0.59 -2.97 0.90; Na 0.09 -1.57 -2.86; Si 1.89 1.23 2.37; Na -1.59 1.81 -2.24; O 1.20 -0.08 3.08; Na 1.81 2.77 -0.77; O 1.06 -3.25 -0.78; Si -2.68 -1.16 -1.95"}, "cell 2": {"from_its_crystal_eV": 2.31, "film's_bonds_changed": {"broken": {"Na–O": 2}, "made": {"Na–O": 4}}, "neighbours_Å": "O 2.44, O 2.67, Na 2.99, Na 3.09", "guest's_Bader_charge_e": 0.02, "cell's_moment_μB": 1.0, "guest's_Hirshfeld_moment_μB": 0.71, "highest_filled_level": {"over_the_film's_valence_edge_eV": 2.67, "share_on_the_guest": 0.6}, "lowest_empty_level": {"over_the_film's_valence_edge_eV": 3.87, "share_on_the_guest": 0.58}, "atoms_within_3.6_Å_of_the_guest_xyz": "O -1.05 0.61 2.12; O 1.72 -0.25 -2.02; Na 2.33 1.57 -1.00; Na -0.33 2.73 1.41; Na -1.54 -0.79 -2.57; O -1.17 1.43 -2.57; Na 0.83 -0.57 3.22; O 3.04 -0.77 1.26; Si -2.15 -0.38 2.73; O -3.03 -1.14 1.56"}}}, "+1": {"mean_from_its_crystal_eV": {"r²SCAN": 1.77, "r²SCAN+rVV10": 1.54, "PBEsol": 1.82}, "mean_from_the_free_atom_eV": {"r²SCAN": -0.51, "r²SCAN+rVV10": -1.01, "PBEsol": -1.08, "HSE06": -0.58, "DD-PBE0": -0.83}, "r²SCAN_lowest_sites": {"cell 1": {"from_its_crystal_eV": 1.81, "charge_correction_in_that_eV": 0.18, "film's_bonds_changed": {"broken": {"Na–O": 9}, "made": {"Na–O": 5}}, "neighbours_Å": "O 2.19, O 2.29, O 2.70, Na 3.12, Na 3.23, Na 3.48", "guest's_Bader_charge_e": 0.63, "cell's_moment_μB": 0, "highest_filled_level": {"over_the_film's_valence_edge_eV": 1.7, "share_on_the_guest": 0.6}, "atoms_within_3.6_Å_of_the_guest_xyz": "O 1.48 0.69 -1.46; O -0.30 -1.82 -1.35; O 0.97 2.32 0.97; Na -1.16 2.90 -0.10; Si 0.85 1.36 -2.76; Na -1.34 -2.51 1.52; Si 1.25 1.76 2.43; O -0.12 1.23 3.09; Na 2.89 -1.08 -1.29; Si 0.40 -3.19 -1.01; Na -3.46 0.26 -0.25; O 2.36 0.50 2.53; O -0.17 2.60 -2.36"}, "cell 2": {"from_its_crystal_eV": 1.73, "charge_correction_in_that_eV": 0.19, "film's_bonds_changed": {"broken": {"Na–O": 3}, "made": {"Na–O": 4}}, "neighbours_Å": "O 2.30, O 2.41, O 2.53", "guest's_Bader_charge_e": 0.68, "cell's_moment_μB": 0, "highest_filled_level": {"over_the_film's_valence_edge_eV": 1.56, "share_on_the_guest": 0.6}, "lowest_empty_level": {"over_the_film's_valence_edge_eV": 3.26, "share_on_the_guest": 0.51}, "atoms_within_3.6_Å_of_the_guest_xyz": "O -1.13 1.08 -1.69; O 1.75 -0.41 -1.61; O -0.97 0.36 2.31; Na 2.56 1.35 -0.62; Na -1.65 -1.13 -2.27; Na -0.29 2.54 1.87; O 3.00 -0.96 1.65; Si -1.91 2.48 -1.73; Si 1.56 -0.66 -3.17"}}}, "+2": {"mean_from_its_crystal_eV": {"r²SCAN": 1.66, "r²SCAN+rVV10": 1.35, "PBEsol": 1.66}, "mean_from_the_free_atom_eV": {"r²SCAN": -0.62, "r²SCAN+rVV10": -1.19, "PBEsol": -1.24, "HSE06": -0.91, "DD-PBE0": -1.47}, "r²SCAN_lowest_sites": {"cell 1": {"from_its_crystal_eV": 1.62, "charge_correction_in_that_eV": 0.84, "film's_bonds_changed": {"broken": {"Na–O": 9, "Si–O": 1}, "made": {"Na–O": 9, "Si–O": 1}}, "neighbours_Å": "O 2.18, O 2.32, O 2.40, O 2.50, Na 3.32", "guest's_Bader_charge_e": 1.37, "cell's_moment_μB": 1.0, "guest's_Hirshfeld_moment_μB": 0.66, "highest_filled_level": {"over_the_film's_valence_edge_eV": 1.07, "share_on_the_guest": 0.56}, "lowest_empty_level": {"over_the_film's_valence_edge_eV": 2.66, "share_on_the_guest": 0.55}, "atoms_within_3.6_Å_of_the_guest_xyz": "O -0.41 2.08 -0.50; O -2.27 -0.01 -0.47; O 2.30 0.67 -0.10; O -0.37 -2.48 -0.04; O -2.07 0.55 2.23; Si -2.97 0.47 0.91; Si -0.04 2.60 -1.99; Na 1.20 -2.63 -1.57; O 2.04 -0.58 2.53; Na 0.17 0.48 3.28; Si 2.57 2.08 -0.79; Na -2.35 -2.26 -1.12; O 1.61 2.36 -2.14"}, "cell 2": {"from_its_crystal_eV": 1.7, "charge_correction_in_that_eV": 0.72, "film's_bonds_changed": {"broken": {"Na–O": 27, "Si–O": 1}, "made": {"Na–O": 22, "Si–O": 1}}, "neighbours_Å": "O 2.28, O 2.29, O 2.35, O 2.57", "guest's_Bader_charge_e": 1.37, "cell's_moment_μB": 1.0, "guest's_Hirshfeld_moment_μB": 0.68, "highest_filled_level": {"over_the_film's_valence_edge_eV": 0.9, "share_on_the_guest": 0.59}, "lowest_empty_level": {"over_the_film's_valence_edge_eV": 2.45, "share_on_the_guest": 0.58}, "atoms_within_3.6_Å_of_the_guest_xyz": "O -2.12 0.51 -0.69; O -0.47 -2.18 -0.48; O 1.81 -1.28 0.79; O -0.26 2.49 0.54; Na 1.75 -2.43 -1.23; Na -1.28 2.45 -1.78; Na -2.44 1.93 1.10; Na 0.40 -2.68 2.05; Si -3.01 -0.60 -1.46; O 1.71 -0.87 -2.81; O 0.14 1.38 -3.29; Si -1.82 -3.07 -0.28; O 2.45 2.55 0.66"}}}, "+3": {"mean_from_its_crystal_eV": {"r²SCAN": 2.12, "r²SCAN+rVV10": 1.76, "PBEsol": 1.85}, "mean_from_the_free_atom_eV": {"r²SCAN": -0.17, "r²SCAN+rVV10": -0.79, "PBEsol": -1.05, "HSE06": -0.77, "DD-PBE0": -1.5}, "r²SCAN_lowest_sites": {"cell 1": {"from_its_crystal_eV": 2.23, "charge_correction_in_that_eV": 2.17, "film's_bonds_changed": {"broken": {"Na–O": 11, "Si–O": 1}, "made": {"Na–O": 10, "Si–O": 1}}, "neighbours_Å": "O 2.16, O 2.26, O 2.33, O 2.39, O 2.52", "guest's_Bader_charge_e": 1.98, "cell's_moment_μB": 0, "lowest_empty_level": {"over_the_film's_valence_edge_eV": 2.4, "share_on_the_guest": 0.44}, "atoms_within_3.6_Å_of_the_guest_xyz": "O -0.27 1.93 -0.93; O -2.01 -0.16 -1.02; O 2.03 0.12 -1.14; O -0.12 -2.32 -0.54; O -1.93 0.45 1.55; Si -2.89 0.35 0.26; O 2.31 -0.68 1.76; Si 2.55 1.64 -1.36; Si 0.04 2.45 -2.44; Na 0.93 0.10 3.34; O 0.64 -2.79 1.97; Si -0.05 -3.43 0.61; Na 1.43 -2.51 -2.12"}, "cell 2": {"from_its_crystal_eV": 2.0, "charge_correction_in_that_eV": 1.9, "film's_bonds_changed": {"broken": {"Na–O": 28, "Si–O": 1}, "made": {"Na–O": 23, "Si–O": 1}}, "neighbours_Å": "O 2.24, O 2.30, O 2.34, O 2.37, O 2.60, O 2.64", "guest's_Bader_charge_e": 2.04, "cell's_moment_μB": 0, "atoms_within_3.6_Å_of_the_guest_xyz": "O -2.21 0.39 0.01; O -0.64 -2.20 0.24; O 1.50 -1.03 1.48; O -0.23 2.02 1.22; O -0.13 1.14 -2.33; O 1.42 -0.99 -1.99; Si 0.84 0.10 -3.02; Na 1.59 -2.70 -0.39; Na -1.79 2.54 -1.02; Si -3.19 -0.70 -0.70; Na -2.53 1.74 1.84"}}}}, "doubts": ["The cells are too small for a higher charge, which may be stabler."], "run_times": ["the guest's starting places, by geometry alone, 2 runs: 8 to 10 s each on 4 vCPUs (AMD EPYC 9755).", "relaxations with a learned potential, and not DFT, 20 runs (109 atoms): 5 to 44 s each on one shared H100.", "relaxations at each charge, in r²SCAN at the searches' cutoff, in our DFT code, 2 runs (109 atoms): 169 to 196 s each on one H100.", "relaxations at each charge, in r²SCAN at the searches' cutoff, in our DFT code, 10 runs (109 atoms): 380 to 1,402 s each on 4 vCPUs (AMD EPYC 9755).", "relaxations of the film with the guest taken out, in r²SCAN at the searches' cutoff, in our DFT code, 8 runs (108 atoms): 142 to 687 s each on 4 vCPUs (AMD EPYC 9755).", "single points in r²SCAN, with the search for lower states, in our DFT code, 8 runs (108 atoms): 45 to 231 s each on 8 vCPUs (AMD EPYC 9755).", "single points in r²SCAN, then r²SCAN+rVV10, then PBEsol, with the search for lower states, in our DFT code, 12 runs (108 to 109 atoms): 43 to 286 s each on 8 vCPUs (AMD EPYC, AMD EPYC 9755).", "single points in HSE06, then DD-PBE0, with the search for lower states, in our DFT code, 2 runs (108 atoms): 13 to 14 s each on one H200.", "single points in HSE06, then DD-PBE0, with the search for lower states, in our DFT code, 10 runs (109 atoms): 14 to 61 s each on one H100.", "the free atom in r²SCAN, in our DFT code (1 atoms): 50 s on 8 vCPUs (AMD EPYC).", "the free atom in r²SCAN+rVV10, in our DFT code (1 atoms): 84 s on 8 vCPUs (AMD EPYC).", "the free atom in PBEsol, in our DFT code (1 atoms): 26 s on 8 vCPUs (AMD EPYC).", "the free atom in HSE06, in our DFT code (1 atoms): 40 s on 8 vCPUs (AMD EPYC).", "the free atom in DD-PBE0, in our DFT code (1 atoms): 96 s on 8 vCPUs (Intel Xeon).", "the guest's own crystal, relaxed in r²SCAN, in our DFT code (2 atoms): 26 s on 8 vCPUs (AMD EPYC).", "the guest's own crystal, relaxed in r²SCAN+rVV10, in our DFT code (2 atoms): 35 s on 8 vCPUs (AMD EPYC).", "the guest's own crystal, relaxed in PBEsol, in our DFT code (2 atoms): 16 s on 8 vCPUs (AMD EPYC)."]}